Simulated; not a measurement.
{"formula": "Ga2SiTe", "space_group": "I-42d", "property": "Seebeck coefficient against doping and temperature", "of": {"carriers": "holes"}, "method": {"name": "Boltzmann equation at a constant relaxation time, on r²SCAN's bands with spin–orbit coupling and without rVV10", "program": "The DFT code and BoltzTraP2 26.3.1", "known_error": "In our tests on 18 doped crystals with gaps under 1 eV in r²SCAN, it missed 76 measured coefficients by 24 μV/K in the median, and nine in ten by under 100."}, "notes": ["BoltzTraP2 interpolated the bands from 389 k-points that symmetry leaves distinct, and misses further points near the edges by about 1 meV.", "Each mass is that of one parabolic band with as many holes and the same conductivity or Seebeck coefficient. Those are of the holes alone, and count the undoped crystal's own among them.", "The values without an axis are for grains of all orientations side by side.", "While one sign of carrier conducts, the coefficient depends on how the relaxation time changes with energy, and not on its length. The second set of values has scattering in proportion to the density of states, which in doped crystals missed measurements by more, nearly always falling short, and sometimes had the wrong sign.", "Doping only moves the Fermi level in the static crystal's bands, which is crude at 10²¹ per cm³. Phonon drag and polarons are left out, and whether the crystal can be so doped or so heated isn't calculated.", "The remaining notes are on the crystal's structure and ground state.", "Without spin–orbit coupling, a narrow gap in r²SCAN+rVV10 of a compound of Sb, Te, Hg or Tl can be too wide as well as too narrow.", "With spin–orbit coupling a gap in r²SCAN+rVV10 is usually too narrow, so it needn't be nearer the real one than the gap without."], "caution": "Some of these results are doubtful; see the notes after them.", "values": {"net_doping_per_cm3": [1e+18, 1e+19, 1e+20, 1e+21], "seebeck_coefficient_microvolt_per_K": {"300 K": [384, 216, 94, 36], "600 K": [528, 335, 169, 70], "900 K": [514, 409, 229, 100]}, "seebeck_coefficient_with_scattering_by_density_of_states_microvolt_per_K": {"300 K": [257, 106, 44, 15], "600 K": [403, 219, 89, 29], "900 K": [464, 296, 134, 43]}, "seebeck_coefficient_by_axis_microvolt_per_K": {"a": {"300 K": [376, 212, 94, 36], "600 K": [525, 334, 169, 69], "900 K": [505, 408, 228, 99]}, "c": {"300 K": [403, 226, 93, 36], "600 K": [533, 339, 170, 72], "900 K": [534, 412, 231, 103]}}, "conductivity_over_relaxation_time_1e18_per_ohm_m_s": {"300 K": [0.08, 0.74, 6.7, 56], "600 K": [0.069, 0.68, 6.5, 55], "900 K": [0.072, 0.64, 6.2, 55]}, "conductivity_over_relaxation_time_by_axis_1e18_per_ohm_m_s": {"a": {"300 K": [0.087, 0.78, 7.0, 58], "600 K": [0.073, 0.72, 6.7, 57], "900 K": [0.075, 0.67, 6.4, 56]}, "c": {"300 K": [0.065, 0.64, 6.2, 52], "600 K": [0.062, 0.61, 5.9, 51], "900 K": [0.064, 0.58, 5.7, 51]}}, "undoped_seebeck_coefficient_microvolt_per_K": {"600 K": -125, "900 K": -117}, "undoped_seebeck_coefficient_with_scattering_by_density_of_states_microvolt_per_K": {"600 K": 510, "900 K": 300}, "undoped_seebeck_coefficient_by_axis_microvolt_per_K": {"a": {"600 K": -180, "900 K": -150}, "c": {"600 K": 36, "900 K": -29}}, "undoped_conductivity_over_relaxation_time_1e18_per_ohm_m_s": {"600 K": 0.00071, "900 K": 0.033}, "undoped_conductivity_over_relaxation_time_by_axis_1e18_per_ohm_m_s": {"a": {"600 K": 0.00079, "900 K": 0.037}, "c": {"600 K": 0.00054, "900 K": 0.027}}, "undoped_carriers_of_each_sign_per_cm3": {"600 K": 4800000000000000.0, "900 K": 2.4e+17}, "fermi_level_below_the_valence_band_top_eV": {"300 K": [-0.04, 0.03, 0.15, 0.43], "600 K": [-0.16, -0.03, 0.12, 0.42], "900 K": [-0.3, -0.12, 0.08, 0.4]}, "conductivity_mass_in_electron_masses": {"300 K": [0.35, 0.38, 0.42, 0.51], "600 K": [0.41, 0.41, 0.44, 0.51], "900 K": [0.44, 0.44, 0.46, 0.52]}, "seebeck_mass_in_electron_masses": {"300 K": [0.43, 0.51, 0.72, 1.2], "600 K": [0.65, 0.67, 0.79, 1.2], "900 K": [0.8, 0.81, 0.88, 1.2]}, "highest_power_factor_over_relaxation_time_1e10_W_per_m_K2_s": {"300 K": 7.2, "600 K": 27, "900 K": 55}, "doping_at_that_power_factor_per_cm3": {"300 K": 1e+21, "600 K": 1e+21, "900 K": 1e+21}, "seebeck_coefficient_at_that_power_factor_microvolt_per_K": {"300 K": 36, "600 K": 70, "900 K": 100}, "with_a_coefficient_of_at_least_100_microvolt_per_K": {"highest_power_factor_over_relaxation_time_1e10_W_per_m_K2_s": {"300 K": 5.9, "600 K": 24}, "doping_at_that_power_factor_per_cm3": {"300 K": 9e+19, "600 K": 4e+20}, "seebeck_coefficient_at_that_power_factor_microvolt_per_K": {"300 K": 100, "600 K": 100}}, "gap_of_these_bands_eV": 0.95}, "structure": {"cell": {"a": 5.882, "c": 11.786}, "sites": [["Ga", "8d", 0.2003, 0.25, 0.125], ["Si", "4a", 0, 0, 0], ["Te", "4b", 0, 0, 0.5]], "relaxed_in": "r²SCAN+rVV10", "starting_structure": "a calculated one from the Alexandria database"}, "ground_state": {"method": "r²SCAN+rVV10", "program": "dft", "energy_above_hull_meV_per_atom": 28, "magnetic_order": "none"}, "notes_on_the_results": {"notes": ["The undoped crystal's own electrons and holes change the coefficient by 10 μV/K or more up to 10¹⁸ per cm³ at 900 K, and the second set's often at heavier doping and lower temperature too. Those values hang on the gap, and on giving electrons and holes the same relaxation time. r²SCAN usually makes a gap too narrow. HSE06 gives these bands a gap of 1.28 eV.", "The bands have a gap of 0.95 eV, against a gap of 1.09 eV without spin–orbit coupling.", "Within 0.3 eV of their top, the valence bands have maxima at Γ (one valley) and at Γ (one valley, 0.07 eV lower).", "The undoped values hang on the gap, and the coefficient above all on the assumption that electrons and holes have the same relaxation time. At 600 and 900 K the two sets disagree even in its sign, so the bands alone don't settle it. At 600 K they hold only for a perfect crystal, since a real one's defects can outnumber so few carriers. At 300 K the gap is too wide for the sums to give them.", "The highest power factor is sought among the dopings of 10¹⁷ to 10²¹ per cm³ that give the coefficient the carriers' own sign, and leave the Fermi level within 0.5 eV of the gap. At 300, 600 and 900 K it is still rising at one of those limits. At 300 and 600 K its coefficient is under 100 μV/K in size, so the carriers' own conduction of heat would leave a poor thermoelectric."]}, "run_times": {"this_property": ["r²SCAN single point, 2 runs (8 atoms): 5 s (75 k-points) and 9 s (200 k-points) on 4 vCPUs (AMD EPYC).", "r²SCAN single point with band energies, 4 runs (8 atoms, 75 k-points): from 4 s (bands at 6 k-points) to 21 s (bands at 49 k-points) on 4 vCPUs, summing to 38 s.", "r²SCAN+SOC single point with band energies, 4 runs (8 atoms, 75 k-points): from 11 s (bands at 27 k-points) to 46 s (bands at 218 k-points) on 16 vCPUs (AMD EPYC), summing to 1.7 min.", "BoltzTraP2, band interpolation and Boltzmann transport (8 atoms, 18 bands, 389 irreducible k-points): 13 s on 4 vCPUs (AMD EPYC).", "BoltzTraP2, band interpolation and search for valleys (8 atoms, 18 bands, 389 irreducible k-points): 13 s on 4 vCPUs (AMD EPYC).", "Together these used 33 vCPU-minutes."]}}